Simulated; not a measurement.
{"formula": "V3O3(PO4)", "space_group": "R3m", "property": "phonon spectrum", "method": {"name": "harmonic phonons by finite displacements in r²SCAN+U", "program": "Our DFT code for the forces and phonopy 4.13 for the interpolation, with our own scripts for the force constants and sums", "known_error": "In our tests of r²SCAN, 11 of 136 crystals with a measured structure had an imaginary mode, and in 7 crystals whose lowest mode was at 20i to 73i cm⁻¹, VASP's lay within 9 cm⁻¹ of it."}, "notes": ["The force constants are from frozen waves at 4 distinct wavevectors, on a superlattice that is at least 10 Å across.", "The LO–TO splitting is from Born charges and ε∞ found by perturbation theory in our DFT code with PBEsol+U, on the crystal as relaxed in PBEsol+U, with a U of 2.4 eV on V, so the longitudinal modes and the highest frequency are less sure than the rest.", "The optical frequencies at Γ are without the shift of the longitudinal modes.", "The zone's boundary is listed only where a wave doubles the cell.", "The dispersion's lines are in the reciprocal axes of the conventional cell, and run from Γ up to the wave that doubles the primitive cell. A point with * is interpolated, which is least sure for the lowest branches, and can make a real mode imaginary. At ζ = 0 the longitudinal modes have their shift for that direction. A mode with * that lies below the lowest calculated one may be the interpolation's own error.", "A negative frequency is an imaginary one.", "Wavevectors q are in the reciprocal axes of the conventional cell. After ≡ comes the shortest equivalent one.", "The remaining notes are on the crystal's structure and ground state.", "In our tests on oxides, the gap in r²SCAN with a U missed measured ones by 0.5 eV on average, and was about as often too wide as too narrow.", "r²SCAN+U can choose the wrong magnetic order, or give one to a crystal that really has none."], "caution": "Some of these results are doubtful; see the notes after them.", "values": {"has_imaginary_modes": true, "most_imaginary_frequency_cm-1": -60, "most_imaginary_at": "Γ", "highest_frequency_cm-1": 1148, "optical_frequencies_at_gamma_cm-1": [-60, 123, 123, 204, 204, 246, 248, 248, 253, 324, 351, 351, 368, 407, 407, 420, 420, 525, 551, 583, 583, 593, 593, 620, 641, 641, 905, 1044, 1091, 1091], "highest_longitudinal_frequency_at_gamma_cm-1": 1148, "frequencies_at_zone_boundary_cm-1": {"q = (1/2, 0, 1/2)": [27, 72, 100, 126, 162, 163, 177, 221, 230, 270, 278, 287, 299, 346, 346, 364, 373, 390, 421, 428, 545, 547, 559, 587, 597, 608, 643, 660, 679, 921, 1055, 1090, 1133], "q = (0, 1/2, 1) ≡ (1/2, 1/2, 0)": [41, 101, 116, 140, 142, 180, 205, 209, 219, 241, 265, 302, 305, 334, 348, 359, 369, 408, 410, 431, 548, 558, 558, 590, 609, 614, 641, 645, 667, 913, 1055, 1102, 1113], "q = (0, 0, 3/2) ≡ (0, 1, 1/2)": [82, 90, 90, 124, 124, 127, 180, 195, 195, 223, 223, 287, 345, 345, 356, 356, 369, 415, 415, 451, 556, 578, 588, 588, 619, 619, 624, 624, 645, 904, 1044, 1105, 1105]}, "dispersion_cm-1": {"(ζ, 0, 0)": {"ζ = 0": [-60, 0, 0, 0, 123, 134, 204, 206, 246, 248, 253, 258, 324, 351, 368, 378, 407, 407, 420, 423, 525, 551, 583, 589, 593, 620, 641, 641, 679, 905, 1044, 1091, 1148], "ζ = 3/4*": [34, 72, 85, 154, 166, 169, 192, 215, 230, 242, 265, 295, 306, 341, 354, 358, 367, 400, 416, 422, 552, 552, 573, 586, 604, 610, 646, 646, 664, 913, 1058, 1099, 1116], "ζ = 3/2": [41, 101, 116, 140, 142, 180, 205, 209, 219, 241, 265, 302, 305, 334, 348, 359, 369, 408, 410, 431, 548, 558, 558, 590, 609, 614, 641, 645, 667, 913, 1055, 1102, 1113]}, "(ζ, ζ, 0)": {"ζ = 0": [-60, 0, 0, 0, 123, 134, 204, 206, 246, 248, 253, 258, 324, 351, 368, 378, 407, 407, 420, 423, 525, 551, 583, 589, 593, 620, 641, 641, 679, 905, 1044, 1091, 1148], "ζ = 1/3*": [75, 85, 108, 124, 147, 164, 185, 208, 225, 238, 268, 292, 307, 344, 354, 358, 379, 411, 412, 428, 539, 549, 571, 593, 605, 617, 640, 645, 668, 912, 1050, 1097, 1126], "ζ = 1/2": [41, 101, 116, 140, 142, 180, 205, 209, 219, 241, 265, 302, 305, 334, 348, 359, 369, 408, 410, 431, 548, 558, 558, 590, 609, 614, 641, 645, 667, 913, 1055, 1102, 1113]}, "(0, 0, ζ)": {"ζ = 0": [-60, 0, 0, 0, 123, 123, 204, 204, 246, 248, 248, 253, 328, 351, 351, 395, 407, 407, 420, 420, 525, 551, 583, 583, 593, 593, 641, 641, 693, 944, 1069, 1091, 1091], "ζ = 3/8*": [-62, 56, 56, 123, 123, 148, 205, 205, 233, 264, 264, 266, 337, 346, 346, 386, 386, 388, 420, 420, 535, 552, 579, 579, 594, 594, 648, 648, 686, 938, 1075, 1096, 1096], "ζ = 3/4*": [-54, 36, 36, 166, 166, 201, 219, 219, 240, 267, 267, 280, 335, 335, 342, 350, 350, 394, 419, 419, 552, 554, 574, 574, 598, 598, 655, 655, 671, 926, 1074, 1103, 1103], "ζ = 3/2": [82, 90, 90, 124, 124, 127, 180, 195, 195, 223, 223, 287, 345, 345, 356, 356, 369, 415, 415, 451, 556, 578, 588, 588, 619, 619, 624, 624, 645, 904, 1044, 1105, 1105]}}, "density_of_states": {"bin_width_cm-1": 100, "percent_of_modes": [7, 14, 14, 16, 8, 13, 14, 0, 0, 3, 5, 4], "percent_imaginary": 0.4}, "mean_frequency_cm-1": null, "zero_point_energy_meV_per_atom": null, "vibrational_entropy_J_per_K_mol_atoms": null, "isochoric_heat_capacity_J_per_K_mol_atoms": null}, "structure": {"cell": {"a": 8.012, "c": 6.942}, "sites": [["V", "9b", 0.1278, 0.8722, 0], ["P", "3a", 0, 0, 0.5945], ["O", "3a", 0, 0, 0.8233], ["O", "9b", 0.2098, 0.7902, 0.7733], ["O", "9b", 0.2278, 0.7722, 0.2019]], "relaxed_in": "r²SCAN+U (U = 1 eV on V)", "starting_structure": "a calculated one from the Open Quantum Materials Database"}, "ground_state": {"method": "r²SCAN+U", "program": "our DFT code", "energy_above_hull_meV_per_atom": 20, "magnetic_order": "ferromagnetic"}, "notes_on_the_results": {"notes": ["There are imaginary modes at 1 of the 4 wavevectors that were calculated. The lowest calculated mode is 60i cm⁻¹ at Γ. It has 78% of its kinetic energy on O and 22% on V, and moves the atoms mostly perpendicular to c. O moves furthest. So the crystal would distort at 0 K, unless zero-point motion prevents it. Heat can make such a structure stable, which harmonic phonons can't show.", "The sums over the modes don't count as values, since they need every mode to be real. With every imaginary mode, which is 0.4% of all, taken as a real one of the same size, the sums over the zone give a mean frequency of 445 cm⁻¹, a zero-point energy of 82.8 meV per atom, and at 298 K an entropy of 17.2 and a heat capacity of 17.1 J/(K·mol of atoms). The lowest gap in the spectrum runs from 451 to 525 cm⁻¹.", "The forces are those of its calculated ferromagnetic order at 0 K."]}, "run_times": {"this_property": ["Our DFT code, r²SCAN+U single point (11 atoms, 6×6×6 k-mesh, spin-polarised): 19 s on 4 vCPUs (AMD EPYC).", "Our DFT code, r²SCAN+U single point, 62 runs (spin-polarised): from 17 s (11 atoms, 6×6×6 k-mesh) to 69 s (22 atoms, 108 k-points) on 16 vCPUs, summing to 36 min.", "Our DFT code, PBEsol+U single point, 5 runs (11 atoms, spin-polarised): from 7 s (54 k-points, light settings) to 28 s (100 k-points) on 4 vCPUs, summing to 65 s.", "Our DFT code, PBEsol+U search for the lowest filling of the orbitals, 2 runs (11 atoms, 3×3×3 k-mesh, spin-polarised, light settings): 3 to 4 s each on 4 vCPUs (Intel Xeon 6975P-C).", "Our DFT code, PBEsol+U relaxation (11 atoms, 100 k-points, spin-polarised, 5 steps): 15 s on 4 vCPUs (Intel Xeon 6975P-C).", "Our DFT code, PBEsol+U single point with band energies, 3 runs (11 atoms, 7×7×7 k-mesh, spin-polarised): from 6 s (bands at 4 k-points) to 9 s (bands at 6 k-points) on 16 vCPUs, summing to 23 s.", "Our DFT code, PBEsol+U single point with band energies (11 atoms, 7×7×7 k-mesh, bands at 37 k-points, spin-polarised): 13 s on 4 vCPUs (Intel Xeon 6975P-C).", "Our DFT code, PBEsol+U DFPT permittivity and Born charges with their ground state (11 atoms, 176 k-points, 288-point k-mesh for the field's response in a reduced basis, 864-point k-mesh for the sum of the electric susceptibility, spin-polarised): 3.4 min on 16 vCPUs (Intel Xeon).", "phonopy, phonon spectrum and thermal properties from given force constants (11 atoms): 2 s on 4 vCPUs (AMD EPYC).", "phonopy, phonon density of states from given force constants (11 atoms): 2 s on 4 vCPUs (AMD EPYC).", "phonopy, phonon dispersion from given force constants (11 atoms): 1 s on 4 vCPUs (AMD EPYC).", "Together these used 11 vCPU-hours."]}}